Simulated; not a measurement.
{"formula": "Tm3Ir4Ge13", "space_group": "Pm-3n", "property": "Mössbauer parameters", "of": {"nucleus": "193Ir"}, "method": {"name": "r²SCAN", "program": "our DFT code", "known_error": "These runs use's own PAW data, which differ from the ground state's."}, "notes": ["Spin–orbit coupling is left out, which can move the gradients at and beside Ir. In our tests it moved some heavy elements' by next to nothing, and Bi's in Bi₂Se₃ by over half.", "The remaining notes are on the crystal's structure and ground state.", "Tm is calculated as trivalent, with its 4f electrons held in the core, so their moment and levels are left out. Its PAW file is pslibrary's, regenerated with an added f projector that was set by agreement with VASP.", "The ground state's values with spin–orbit coupling are our DFT code's without it, plus the changes that VASP finds in r²SCAN, since our DFT code can't add it with our PAW files that hold 4f electrons in the core."], "structure": {"cell": {"a": 8.937}, "sites": [["Tm", "6c", 0.25, 0, 0.5], ["Ir", "8e", 0.25, 0.25, 0.25], ["Ge", "2a", 0, 0, 0], ["Ge", "24k", 0, 0.1439, 0.3077]], "relaxed_in": "r²SCAN", "starting_structure": "a calculated one from the Materials Project"}, "values": {"sites": {"Ir": {"isomer_shift_mm_per_s": -0.04, "quadrupole_splitting_mm_per_s": 0.67, "Vzz_1e21_V_per_m2": 4.36, "asymmetry": 0, "Vzz_axis": "along ⟨111⟩"}}}, "ground_state": {"method": "r²SCAN", "program": "our DFT code", "energy_above_hull_meV_per_atom": 68, "magnetic_order_without_4f_moments": "none"}, "notes_on_the_results": {"notes": ["The parameters are for atoms at rest. Velocities are for the γ ray of 73 keV. The splitting has the sign of eQVzz, for the ground level's tabulated quadrupole moment Q of +751 mb (Stone, IAEA, INDC(NDS)-0833, 2021).", "By Löwdin's projections in our DFT code, Ir's d orbitals hold 8.05 electrons, and dxy + dx²−y² − (dxz + dyz)/2 − dz² is +0.09, with z along the axis of Vzz. These counts move charge from anions to cations, so they compare only between sites with like neighbours, and to about 0.03 electron. A positive imbalance makes Vzz more positive, but uneven p orbitals, which aren't counted, often outweigh it.", "The isomer shift is against Ir metal, from the density at the nucleus by a straight line that is fitted to the measured shifts of 7 sites. So few sites make the known error itself unsure, and five of them are complex ions, which we calculated in salts of our own choice. Any hyperfine field from the 4f moments of Tm is left out."]}, "run_times": {"this_property": ["Our DFT code, r²SCAN single point with electric field gradients (40 atoms, 128 k-points): 2.5 min on 4 vCPUs (Intel Xeon).", "Our DFT code, r²SCAN single point with electric field gradients on a coarser k-mesh as a check (40 atoms, 5×5×5 k-mesh): 2.2 min on 4 vCPUs (Intel Xeon).", "Our DFT code, r²SCAN single point (40 atoms, 128 k-points): 44 s on 16 vCPUs (Intel Xeon).", "Together these used 31 vCPU-minutes."]}}